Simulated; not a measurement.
{"formula": "VMn6Ge", "space_group": "P4/mmm", "property": "Bader charges", "method": {"name": "r²SCAN, with Bader's analysis of the density", "program": "our DFT code", "known_error": "In our tests on over 100 crystals, our DFT code's and VASP's mean charges of an element differed by 0.01 e in the median, and by about 0.3 e at most, in perchlorates, where our DFT code's match a calculation with all the electrons."}, "notes": ["Sites are numbered by element in the order of the structure's list, and are given only where an element's atoms differ by 0.05 e or more.", "A Bader charge is not an oxidation state: in a salt it's usually smaller, and in an alloy it also counts how the atoms share the space.", "Our own script averages the atoms' charges, and gives any maximum of the density on a bond between two like atoms of a non-metal or metalloid to those atoms.", "Electrons between the atoms, as in an electride, count as an atom's unless the density has a maximum there.", "The remaining notes are on the crystal's structure and ground state.", "r²SCAN can give a metal moments that are too large, or that the real one lacks, and can choose the wrong order.", "r²SCAN's large moments on Mn made several metals' volumes over 5% too large in our tests."], "values": {"mean_charges_e": {"V": 0.52, "Mn": 0.07, "Ge": -0.94}, "charges_of_unlike_sites_e": {"Mn1": 0.23, "Mn2": 0.07, "Mn3": 0.03}, "mean_basin_volumes_Å3": {"V": 12.6, "Mn": 13.9, "Ge": 19.3}}, "structure": {"cell": {"a": 4.289, "c": 6.269}, "sites": [["V", "1a", 0, 0, 0], ["Mn", "1b", 0, 0, 0.5], ["Mn", "1c", 0.5, 0.5, 0], ["Mn", "4i", 0, 0.5, 0.2425], ["Ge", "1d", 0.5, 0.5, 0.5]], "relaxed_in": "r²SCAN", "starting_structure": "a calculated one from the Open Quantum Materials Database"}, "ground_state": {"method": "r²SCAN", "program": "our DFT code", "energy_above_hull_meV_per_atom": 36, "magnetic_order": "ferrimagnetic"}, "run_times": {"this_property": ["Our DFT code, r²SCAN single point with Bader charges (8 atoms, 720 k-points, spin-polarised): 78 s on 4 vCPUs (AMD EPYC)."]}}